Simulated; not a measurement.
{"formula": "LaMg6Zn2", "space_group": "P4/mmm", "property": "Bader charges", "method": {"name": "r²SCAN, with Bader's analysis of the density", "program": "our DFT code", "known_error": "In our tests on over 100 crystals, our DFT code's and VASP's mean charges of an element differed by 0.01 e in the median, and by about 0.3 e at most, in perchlorates, where our DFT code's match a calculation with all the electrons."}, "notes": ["Sites are numbered by element in the order of the structure's list, and are given only where an element's atoms differ by 0.05 e or more.", "A Bader charge is not an oxidation state: in a salt it's usually smaller, and in an alloy it also counts how the atoms share the space.", "Our own script averages the atoms' charges, and gives any maximum of the density on a bond between two like atoms of a non-metal or metalloid to those atoms.", "Electrons between the atoms, as in an electride, count as an atom's unless the density has a maximum there."], "values": {"mean_charges_e": {"La": 1.35, "Mg": 0.53, "Zn": -2.27}, "charges_of_unlike_sites_e": {"Mg1": -0.68, "Mg2": -0.25, "Mg3": 1.03}, "mean_basin_volumes_Å3": {"La": 26.5, "Mg": 17.0, "Zn": 37.6}}, "structure": {"cell": {"a": 4.543, "c": 9.876}, "sites": [["La", "1a", 0, 0, 0], ["Mg", "1b", 0, 0, 0.5], ["Mg", "1d", 0.5, 0.5, 0.5], ["Mg", "4i", 0, 0.5, 0.2799], ["Zn", "2h", 0.5, 0.5, 0.1226]], "relaxed_in": "r²SCAN", "starting_structure": "a calculated one from the Alexandria database"}, "ground_state": {"method": "r²SCAN", "program": "our DFT code", "energy_above_hull_meV_per_atom": 4, "magnetic_order": "none"}, "run_times": {"this_property": ["Our DFT code, r²SCAN single point with Bader charges (9 atoms, 432 k-points): 22 s on 4 vCPUs (AMD EPYC)."]}}